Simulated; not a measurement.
{"formula": "CsC3N3Se3", "space_group": "C2/c", "property": "Bader charges", "method": {"name": "r²SCAN+rVV10, with Bader's analysis of the density", "program": "our DFT code", "known_error": "In our tests on over 100 crystals, our DFT code's and VASP's mean charges of an element differed by 0.01 e in the median, and by about 0.3 e at most, in perchlorates, where our DFT code's match a calculation with all the electrons."}, "notes": ["Sites are numbered by element in the order of the structure's list, and are given only where an element's atoms differ by 0.05 e or more.", "A Bader charge is not an oxidation state: in a salt it's usually smaller, and in an alloy it also counts how the atoms share the space.", "Our own script averages the atoms' charges, and gives any maximum of the density on a bond between two like atoms of a non-metal or metalloid to those atoms.", "The remaining notes are on the crystal's structure and ground state.", "The gap in r²SCAN+rVV10 is typically 20 to 30% too narrow, by our tests."], "values": {"mean_charges_e": {"Cs": 0.91, "C": 0.74, "N": -1.31, "Se": 0.26}, "charges_of_unlike_sites_e": {"Se1": 0.43, "Se2": 0.18}, "mean_basin_volumes_Å3": {"Cs": 36.9, "C": 11.1, "N": 21.5, "Se": 30.4}}, "structure": {"cell": {"a": 7.797, "b": 22.32, "c": 5.199, "beta": 93.12}, "sites": [["Cs", "4e", 0, 0.2219, 0.25], ["C", "4e", 0, 0.639, 0.25], ["C", "8f", 0.2156, 0.1235, 0.8192], ["N", "4e", 0, 0.6911, 0.25], ["N", "8f", 0.2314, 0.1684, 0.7084], ["Se", "4e", 0, 0.5574, 0.25], ["Se", "8f", 0.1846, 0.0574, 0.0126]], "relaxed_in": "r²SCAN+rVV10", "starting_structure": "a calculated one from the Materials Project"}, "ground_state": {"method": "r²SCAN+rVV10", "program": "our DFT code", "energy_above_hull_meV_per_atom": 400, "magnetic_order": "none"}, "run_times": {"this_property": ["Our DFT code, r²SCAN+rVV10 single point with Bader charges (20 atoms, 105 k-points): 20 s on 16 vCPUs (AMD EPYC)."]}}